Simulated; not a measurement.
{"series": "A molecule breaks one of a surface atom's bonds (the etchant: HCl; the proton's relay: none; the surface: β-Si₃N₄(0001) with 6.0 Cl and 6.0 NH per nm²; the site: 1; the atom's end groups at first: Cl; the kind of bond: one to the solid; the earlier steps' gas: HCl)", "what_changes": "the number of earlier steps on that atom, and where an atom has unlike bonds the one that breaks", "about": "These values are gathered from the members' own records, and the series may have further members that aren't given here. A pair of members is compared in the methods that have both. The methods disagree on it if two put it in opposite orders, each by more than any stated margin, and it's otherwise too close to tell if one is within that margin. Signs are counted likewise. A percentage is null where the mean size is within the margin. Agreement between methods doesn't show that they're right.", "quantities": [{"quantity": "the barrier from the lowest earlier minimum on the surface to the saddle, in eV", "methods_and_checks": ["Plane-wave PAW DFT on slabs in VASP 6.6.1, with no zero-point terms. A learned potential proposed the structures, r²SCAN+rVV10 converged them, and any other method is a single point on those. Where 17 saddles from the same search were set against experiments, mostly for small molecules on silicon and metals, r²SCAN+rVV10's energy from the gas was off by 0.38 eV on average (70% of their mean size), and too low in 16. Against seven measured activation energies of eliminations from silanes, halodisilanes and germanes in the gas, r²SCAN+rVV10 with zero-point terms was off by 0.18 eV on average (8%), and missed our mark on the changes between like reactions (0.28 eV off, or about 100% of their mean size). On those molecules ωB97M-V (7%) and CCSD(T) (5%) met our marks. The highest step of one atom's removal didn't predict the measured activation energies of eight whole etches of Si and SiO₂, and missed our mark. Three of those, all by halogens or their atoms, had a stage for which no path to a stable product was found, and the other five were off by 0.8 eV on average (about 80%). These checks, and any counts of repeated searches, are from calculations in our DFT code, another code. The quickest 26 of 28 steps that were searched afresh in both codes had the same sort of outcome, though in one a search found only a part of the path. Their r²SCAN+rVV10 barriers and other energies differed by a mean 0.018 eV (under 2%), and by at most 0.05 eV but for two reaction energies (0.13 and 0.28 eV), whose searches probably found different products. The other 2 weren't compared. RPBE has no dispersion term, so can put a state that dispersion binds, as it does a large adsorbed molecule, far too high. The methods' agreement is therefore also counted without it. A value “on a cluster” is a hybrid's on the slab, corrected to the named method on a cluster that is cut from it, and so isn't independent of that hybrid's."], "agreement": {"margin": 0.03, "all methods but CCSD(T) on a cluster and RPBE and ωB97M-V on a cluster": {"on_each_pair's_order": {"agree": 1, "disagree": 0}}, "all methods": {"on_each_pair's_order": {"agree": 1, "disagree": 0}}, "HSE06-D3(BJ) against r²SCAN+rVV10": {"on_each_pair's_order": {"agree": 1, "disagree": 0}, "mean_difference": 0.035, "mean_absolute_difference_as_percent_of_the_mean_size": 2.7}, "rev-vdW-DF2 against r²SCAN+rVV10": {"on_each_pair's_order": {"agree": 1, "disagree": 0}, "mean_difference": -0.105, "mean_absolute_difference_as_percent_of_the_mean_size": 6.4}, "CCSD(T) on a cluster against r²SCAN+rVV10": {"on_each_pair's_order": {"agree": 1, "disagree": 0}, "mean_difference": 0.175, "mean_absolute_difference_as_percent_of_the_mean_size": 10.6}, "RPBE against r²SCAN+rVV10": {"on_each_pair's_order": {"agree": 1, "disagree": 0}, "mean_difference": 0.42, "mean_absolute_difference_as_percent_of_the_mean_size": 25.5}, "ωB97M-V on a cluster against r²SCAN+rVV10": {"on_each_pair's_order": {"agree": 1, "disagree": 0}, "mean_difference": 0.115, "mean_absolute_difference_as_percent_of_the_mean_size": 7.0}}}, {"quantity": "the largest rise on the whole way from the reactants to the products, any desorption included, in eV", "methods_and_checks": ["Plane-wave PAW DFT on slabs in VASP 6.6.1, with no zero-point terms. A learned potential proposed the structures, r²SCAN+rVV10 converged them, and any other method is a single point on those. Where 17 saddles from the same search were set against experiments, mostly for small molecules on silicon and metals, r²SCAN+rVV10's energy from the gas was off by 0.38 eV on average (70% of their mean size), and too low in 16. Against seven measured activation energies of eliminations from silanes, halodisilanes and germanes in the gas, r²SCAN+rVV10 with zero-point terms was off by 0.18 eV on average (8%), and missed our mark on the changes between like reactions (0.28 eV off, or about 100% of their mean size). On those molecules ωB97M-V (7%) and CCSD(T) (5%) met our marks. The highest step of one atom's removal didn't predict the measured activation energies of eight whole etches of Si and SiO₂, and missed our mark. Three of those, all by halogens or their atoms, had a stage for which no path to a stable product was found, and the other five were off by 0.8 eV on average (about 80%). These checks, and any counts of repeated searches, are from calculations in our DFT code, another code. The quickest 26 of 28 steps that were searched afresh in both codes had the same sort of outcome, though in one a search found only a part of the path. Their r²SCAN+rVV10 barriers and other energies differed by a mean 0.018 eV (under 2%), and by at most 0.05 eV but for two reaction energies (0.13 and 0.28 eV), whose searches probably found different products. The other 2 weren't compared. RPBE has no dispersion term, so can put a state that dispersion binds, as it does a large adsorbed molecule, far too high. The methods' agreement is therefore also counted without it. A value “on a cluster” is a hybrid's on the slab, corrected to the named method on a cluster that is cut from it, and so isn't independent of that hybrid's."], "agreement": {"margin": 0.03, "all methods but CCSD(T) on a cluster and RPBE and ωB97M-V on a cluster": {"on_each_pair's_order": {"agree": 1, "disagree": 0}}, "all methods": {"on_each_pair's_order": {"agree": 1, "disagree": 0}}, "HSE06-D3(BJ) against r²SCAN+rVV10": {"on_each_pair's_order": {"agree": 1, "disagree": 0}, "mean_difference": 0.035, "mean_absolute_difference_as_percent_of_the_mean_size": 2.7}, "rev-vdW-DF2 against r²SCAN+rVV10": {"on_each_pair's_order": {"agree": 1, "disagree": 0}, "mean_difference": -0.105, "mean_absolute_difference_as_percent_of_the_mean_size": 6.4}, "CCSD(T) on a cluster against r²SCAN+rVV10": {"on_each_pair's_order": {"agree": 1, "disagree": 0}, "mean_difference": 0.175, "mean_absolute_difference_as_percent_of_the_mean_size": 10.6}, "RPBE against r²SCAN+rVV10": {"on_each_pair's_order": {"agree": 1, "disagree": 0}, "mean_difference": 0.47, "mean_absolute_difference_as_percent_of_the_mean_size": 28.5}, "ωB97M-V on a cluster against r²SCAN+rVV10": {"on_each_pair's_order": {"agree": 1, "disagree": 0}, "mean_difference": 0.115, "mean_absolute_difference_as_percent_of_the_mean_size": 7.0}}}, {"quantity": "the saddle's energy from the gas, in eV"}, {"quantity": "the adsorption energy, in eV", "methods_and_checks": ["Plane-wave PAW DFT on slabs in VASP 6.6.1, with no zero-point terms. A learned potential proposed the structures, r²SCAN+rVV10 converged them, and any other method is a single point on those. Where 17 saddles from the same search were set against experiments, mostly for small molecules on silicon and metals, r²SCAN+rVV10's energy from the gas was off by 0.38 eV on average (70% of their mean size), and too low in 16. Against seven measured activation energies of eliminations from silanes, halodisilanes and germanes in the gas, r²SCAN+rVV10 with zero-point terms was off by 0.18 eV on average (8%), and missed our mark on the changes between like reactions (0.28 eV off, or about 100% of their mean size). On those molecules ωB97M-V (7%) and CCSD(T) (5%) met our marks. The highest step of one atom's removal didn't predict the measured activation energies of eight whole etches of Si and SiO₂, and missed our mark. Three of those, all by halogens or their atoms, had a stage for which no path to a stable product was found, and the other five were off by 0.8 eV on average (about 80%). These checks, and any counts of repeated searches, are from calculations in our DFT code, another code. The quickest 26 of 28 steps that were searched afresh in both codes had the same sort of outcome, though in one a search found only a part of the path. Their r²SCAN+rVV10 barriers and other energies differed by a mean 0.018 eV (under 2%), and by at most 0.05 eV but for two reaction energies (0.13 and 0.28 eV), whose searches probably found different products. The other 2 weren't compared. RPBE has no dispersion term, so can put a state that dispersion binds, as it does a large adsorbed molecule, far too high. The methods' agreement is therefore also counted without it. A value “on a cluster” is a hybrid's on the slab, corrected to the named method on a cluster that is cut from it, and so isn't independent of that hybrid's."], "agreement": {"margin": 0.03, "all methods but RPBE and ωB97M-V on a cluster and CCSD(T) on a cluster": {"on_each_pair's_order": {"agree": 3, "disagree": 0, "too_close_to_tell": 3}}, "all methods": {"on_each_pair's_order": {"agree": 0, "disagree": 0, "too_close_to_tell": 6}}, "HSE06-D3(BJ) against r²SCAN+rVV10": {"on_each_pair's_order": {"agree": 3, "disagree": 0, "too_close_to_tell": 3}, "mean_difference": -0.0225, "mean_absolute_difference_as_percent_of_the_mean_size": 15.3}, "rev-vdW-DF2 against r²SCAN+rVV10": {"on_each_pair's_order": {"agree": 3, "disagree": 0, "too_close_to_tell": 3}, "mean_difference": 0.0025, "mean_absolute_difference_as_percent_of_the_mean_size": 1.7}, "RPBE against r²SCAN+rVV10": {"on_each_pair's_order": {"agree": 0, "disagree": 0, "too_close_to_tell": 6}, "mean_difference": 0.19, "mean_absolute_difference_as_percent_of_the_mean_size": 128.8}, "ωB97M-V on a cluster against r²SCAN+rVV10": {"on_each_pair's_order": {"agree": 3, "disagree": 0, "too_close_to_tell": 3}, "mean_difference": 0.0, "mean_absolute_difference_as_percent_of_the_mean_size": 6.8}, "CCSD(T) on a cluster against r²SCAN+rVV10": {"on_each_pair's_order": {"agree": 0, "disagree": 0, "too_close_to_tell": 1}, "mean_difference": 0.005, "mean_absolute_difference_as_percent_of_the_mean_size": 3.0}}}, {"quantity": "the reaction energy, in eV", "methods_and_checks": ["Plane-wave PAW DFT on slabs in VASP 6.6.1, with no zero-point terms. A learned potential proposed the structures, r²SCAN+rVV10 converged them, and any other method is a single point on those. Where 17 saddles from the same search were set against experiments, mostly for small molecules on silicon and metals, r²SCAN+rVV10's energy from the gas was off by 0.38 eV on average (70% of their mean size), and too low in 16. Against seven measured activation energies of eliminations from silanes, halodisilanes and germanes in the gas, r²SCAN+rVV10 with zero-point terms was off by 0.18 eV on average (8%), and missed our mark on the changes between like reactions (0.28 eV off, or about 100% of their mean size). On those molecules ωB97M-V (7%) and CCSD(T) (5%) met our marks. The highest step of one atom's removal didn't predict the measured activation energies of eight whole etches of Si and SiO₂, and missed our mark. Three of those, all by halogens or their atoms, had a stage for which no path to a stable product was found, and the other five were off by 0.8 eV on average (about 80%). These checks, and any counts of repeated searches, are from calculations in our DFT code, another code. The quickest 26 of 28 steps that were searched afresh in both codes had the same sort of outcome, though in one a search found only a part of the path. Their r²SCAN+rVV10 barriers and other energies differed by a mean 0.018 eV (under 2%), and by at most 0.05 eV but for two reaction energies (0.13 and 0.28 eV), whose searches probably found different products. The other 2 weren't compared. RPBE has no dispersion term, so can put a state that dispersion binds, as it does a large adsorbed molecule, far too high. The methods' agreement is therefore also counted without it. A value “on a cluster” is a hybrid's on the slab, corrected to the named method on a cluster that is cut from it, and so isn't independent of that hybrid's."], "agreement": {"margin": 0.03, "all methods but RPBE and CCSD(T) on a cluster and ωB97M-V on a cluster": {"on_each_pair's_order": {"agree": 6, "disagree": 0}}, "all methods": {"on_each_pair's_order": {"agree": 5, "disagree": 1}}, "HSE06-D3(BJ) against r²SCAN+rVV10": {"on_each_pair's_order": {"agree": 6, "disagree": 0}, "mean_difference": 0.095, "mean_absolute_difference_as_percent_of_the_mean_size": 8.9}, "rev-vdW-DF2 against r²SCAN+rVV10": {"on_each_pair's_order": {"agree": 6, "disagree": 0}, "mean_difference": 0.0275, "mean_absolute_difference_as_percent_of_the_mean_size": 6.7}, "RPBE against r²SCAN+rVV10": {"on_each_pair's_order": {"agree": 5, "disagree": 1}, "mean_difference": 0.06, "mean_absolute_difference_as_percent_of_the_mean_size": 39.3}, "ωB97M-V on a cluster against r²SCAN+rVV10": {"on_each_pair's_order": {"agree": 3, "disagree": 0}, "mean_difference": 0.133, "mean_absolute_difference_as_percent_of_the_mean_size": 9.4}, "CCSD(T) on a cluster against r²SCAN+rVV10": {"on_each_pair's_order": {"agree": 1, "disagree": 0}, "mean_difference": 0.155, "mean_absolute_difference_as_percent_of_the_mean_size": 11.0}}}]}